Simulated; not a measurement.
{"material": "amorphous SiO₂/largely crystalline HfO₂ with an oxide layer of 75% Ba and 25% Ti", "family": "dipole layers between amorphous silica and largely crystalline hafnia", "design": {"dopant": "Ba", "codopant": "Ti", "share": 25}, "added_cations_1e14_per_cm2": {"Ba": 5.44, "Ti": 1.81}, "method": "Learned potentials made this structure. NEP89 quenched the two films, and PET-MAD relaxed them, and then, with every mass set to 25 u, melted the middle of the stack at 5000 K, held it at 3200 K for 4.5 ps, cooled it to 1400 K in 9 ps and then to 100 K, and relaxed it. r²SCAN at 500 eV (PAW, Γ point, dipole correction) then relaxed it for up to 12 steps, towards 0.12 eV/Å. Atoms tagged 0 stayed where the potentials put them, and those tagged 2 moved as one body. The undoped stacks' and crystalline oxides' values were calculated beforehand in the DFT code, with the same PAW files. A threshold shift is the vacuum step of a blank, which is the same stack with a layer of HfO₂, less this stack's.", "check_against_measurements": "This method missed its check: for six elements, differences between mean shifts were 0.32 V off, where 0.25 was allowed and predicting no change gives 0.44. That supports a large change's direction, and not its size. The other quantities are unchecked. No measured shift was compared for Ba. Measured with Ti alone, in other stacks: about +0.25 V for 1 nm of its oxide (Maeng et al., Applied Physics Letters 96, 082905, 2010).", "limits": "There is no silicon channel, gate metal or fixed charge, and the layer was put at the interface by hand. The potentials have no explicit long-range electrostatics. PET-MAD's energies favour large dipoles more than r²SCAN's do, so it probably exaggerates differences between layers. The slab's free faces can set its gap. The melt's height is fixed by an assumed volume for each oxide, which the added thickness mostly repeats.", "note": "This is one small glass. Its step scatters from glass to glass by 0.6 to 1.2 V, depending on the layer, so only the mean of many is a prediction. A state's shares are as the DFT code divides it among the atoms, and another division would give other shares.", "zero_of_the_shifts": "The blank only adds HfO₂ to HfO₂, which should shift nothing, yet its vacuum step lies 0.26 ± 0.05 V from that of the stack with no layer, for an unknown cause. So the zero of these shifts is unsure by about that much, and those from the blank were mostly more negative than the measured ones.", "threshold_shift_of_all_cells_V": {"mean": -1.033, "standard_error": 0.081, "cells": 127, "mean_from_the_stack_with_no_layer": -0.768}, "r2SCAN": {"vacuum_step_hafnia_less_silica_eV": -0.452, "slab_gap_eV": 3.78, "highest_filled_state_shares": {"Si": 0.0, "O": 0.95, "Hf": 0.04, "Ba": 0.0, "Ti": 0.0}, "lowest_empty_state_shares": {"Si": 0.01, "O": 0.19, "Hf": 0.0, "Ba": 0.0, "Ti": 0.79}, "threshold_shift_V": -1.331, "largest_force_left_eV_per_angstrom": 0.17, "dopants": {"Ba": {"effective_coordination_number": 5.28, "oxygen_bond_angstrom": 2.686, "share_of_its_oxygens_on_Si": 0.82, "share_of_its_oxygens_on_Hf": 0.25}, "Ti": {"effective_coordination_number": 4.4, "oxygen_bond_angstrom": 1.886, "share_of_its_oxygens_on_Si": 0.44, "share_of_its_oxygens_on_Hf": 0.56}}, "Si_O_Si_bridges": 41, "oxygens_on_one_Si": 15, "O_O_bonds": 0}, "structure_from_the_learned_potentials": {"cell_angstrom": [10.5, 10.5, 30.0], "elements": "Si Si Si O O Si O Si O O O O O Si O Si O Si O O O Si O O Si O O O O O Si Si Si O Si Si O Si O O O O Si O Si O O O O O Si Si O O O Si Si O O O Si O O Si O O O O O O O O O O Hf O Hf Hf Hf O O Hf O O O O O O Hf Hf O Hf Hf O O Hf Hf O O Hf Hf Hf O O O Hf O Hf O Hf Hf O O O O O Hf O O Hf O O O O O O O O O O Hf O O O O O Hf O O Hf O O O Hf O O O O Ba Ba O Ba Ti Ba O Ba Ti O O O O Ba", "tags": "011111111000010101011101111100100011001111100111110000000001000010010111211122221121122112212122121221212111221211121122111121211211222121222221111111111111111111", "positions_angstrom": [[6.223, 4.49, 6.784], [5.922, 4.286, 9.862], [5.99, 4.71, 14.133], [1.522, 0.328, 16.877], [9.92, 6.889, 13.354], [0.724, 1.918, 11.328], [0.852, 5.074, 9.553], [9.138, 7.673, 12.188], [0.868, 0.331, 10.925], [4.187, 0.811, 6.133], [7.568, 8.087, 6.235], [6.368, 3.982, 8.312], [7.666, 4.291, 6.036], [2.948, 0.284, 16.077], [9.73, 7.758, 7.716], [3.85, 2.269, 11.366], [4.166, 2.169, 8.328], [10.283, 7.22, 17.492], [9.373, 4.705, 7.97], [7.312, 3.845, 14.254], [3.23, 1.812, 15.407], [4.561, 2.154, 14.491], [4.89, 8.663, 6.588], [4.715, 3.782, 14.671], [6.624, 8.977, 12.415], [5.41, 5.854, 10.114], [8.137, 6.597, 11.487], [4.25, 2.023, 12.902], [3.679, 10.112, 8.427], [10.27, 10.38, 7.444], [6.932, 9.479, 9.303], [9.988, 9.17, 8.458], [6.169, 7.696, 7.044], [6.127, 0.39, 8.609], [6.496, 6.053, 11.449], [1.08, 9.237, 10.743], [9.416, 6.224, 5.687], [9.2, 7.764, 6.181], [10.202, 2.871, 10.355], [2.263, 2.556, 11.198], [5.916, 9.552, 13.74], [10.219, 8.427, 11.252], [0.138, 6.358, 14.768], [8.571, 9.499, 9.135], [10.389, 3.931, 8.983], [5.683, 5.209, 12.629], [6.626, 9.669, 10.893], [7.209, 4.474, 10.814], [2.679, 9.827, 14.81], [5.801, 1.349, 15.092], [9.216, 4.729, 6.34], [3.746, 9.859, 6.807], [6.428, 7.874, 8.668], [5.076, 3.48, 6.178], [2.205, 9.547, 6.266], [0.645, 10.102, 6.11], [0.906, 2.618, 6.441], [0.977, 9.071, 9.078], [0.717, 1.18, 5.639], [4.748, 3.383, 10.567], [3.995, 2.358, 6.707], [5.842, 6.102, 6.746], [2.51, 2.918, 6.315], [4.596, 0.791, 9.09], [4.262, 0.868, 10.64], [0.59, 2.769, 8.061], [10.373, 3.712, 5.764], [10.385, 4.795, 14.923], [10.183, 8.895, 5.415], [5.919, 7.557, 12.015], [1.7, 6.695, 14.693], [2.347, 8.482, 11.311], [9.734, 4.789, 22.762], [10.474, 8.727, 18.074], [7.932, 5.032, 19.197], [4.642, 6.242, 20.953], [0.985, 0.654, 23.055], [6.234, 8.562, 24.152], [2.73, 3.316, 24.155], [6.234, 10.036, 22.763], [2.779, 6.261, 19.258], [9.723, 2.329, 20.404], [6.233, 2.064, 22.57], [0.968, 0.929, 20.808], [6.148, 9.149, 18.94], [4.482, 2.019, 24.528], [0.984, 2.024, 24.528], [4.508, 0.956, 20.904], [6.226, 2.441, 20.481], [9.734, 3.318, 24.155], [2.735, 10.039, 22.769], [9.731, 7.67, 20.521], [6.231, 3.315, 24.154], [8.143, 8.851, 20.353], [0.984, 7.272, 24.528], [9.737, 8.567, 24.156], [4.447, 10.266, 19.194], [2.734, 2.066, 22.569], [6.192, 6.464, 18.927], [4.484, 0.652, 23.054], [4.481, 5.901, 23.048], [7.777, 10.4, 18.997], [6.237, 7.313, 22.566], [6.237, 3.867, 18.961], [7.98, 2.019, 24.526], [1.11, 10.307, 18.945], [9.292, 6.669, 18.728], [2.722, 2.374, 20.46], [7.985, 7.269, 24.521], [0.983, 5.906, 23.052], [6.228, 7.726, 20.469], [0.98, 4.466, 24.581], [8.015, 3.49, 20.671], [9.731, 3.931, 18.884], [0.893, 8.799, 20.547], [4.482, 4.46, 24.576], [1.076, 4.956, 19.298], [0.795, 6.201, 20.88], [9.74, 2.068, 22.571], [2.734, 8.565, 24.154], [9.886, 7.359, 15.905], [4.432, 3.502, 20.686], [9.669, 0.896, 18.847], [7.939, 0.966, 20.839], [7.982, 4.462, 24.577], [7.992, 6.262, 20.904], [9.736, 10.039, 22.768], [4.472, 8.795, 20.736], [0.877, 6.031, 17.535], [6.233, 4.786, 22.762], [2.722, 7.765, 20.489], [0.968, 3.44, 20.713], [4.485, 7.267, 24.521], [2.732, 7.316, 22.568], [9.744, 7.318, 22.569], [2.797, 1.089, 18.961], [7.982, 5.901, 23.05], [2.788, 9.076, 18.892], [2.731, 4.788, 22.766], [7.984, 0.651, 23.055], [4.486, 9.709, 24.579], [7.982, 9.711, 24.58], [0.986, 9.714, 24.585], [4.468, 5.039, 19.264], [2.684, 3.812, 18.808], [8.216, 8.845, 12.841], [7.545, 5.292, 17.126], [6.207, 1.188, 18.881], [2.38, 4.424, 16.007], [9.25, 4.116, 12.65], [5.897, 6.068, 14.982], [0.16, 10.092, 14.674], [6.041, 9.947, 15.835], [7.678, 2.75, 16.468], [4.348, 10.389, 16.89], [3.738, 7.796, 13.715], [6.074, 6.358, 16.825], [7.514, 10.436, 16.786], [5.924, 8.225, 16.318], [4.564, 5.431, 17.221], [0.145, 1.937, 12.815], [2.695, 6.597, 9.52]]}, "structure_after_r2SCAN": {"cell_angstrom": [10.5, 10.5, 30.0], "elements": "Si Si Si O O Si O Si O O O O O Si O Si O Si O O O Si O O Si O O O O O Si Si Si O Si Si O Si O O O O Si O Si O O O O O Si Si O O O Si Si O O O Si O O Si O O O O O O O O O O Hf O Hf Hf Hf O O Hf O O O O O O Hf Hf O Hf Hf O O Hf Hf O O Hf Hf Hf O O O Hf O Hf O Hf Hf O O O O O Hf O O Hf O O O O O O O O O O Hf O O O O O Hf O O Hf O O O Hf O O O O Ba Ba O Ba Ti Ba O Ba Ti O O O O Ba", "tags": "011111111000010101011101111100100011001111100111110000000001000010010111211122221121122112212122121221212111221211121122111121211211222121222221111111111111111111", "positions_angstrom": [[6.223, 4.49, 6.784], [5.826, 4.42, 9.8], [5.816, 5.169, 13.994], [1.269, 1.143, 16.548], [9.67, 6.81, 13.132], [0.617, 1.974, 11.296], [0.795, 5.072, 9.632], [8.968, 7.786, 12.069], [0.764, 0.393, 10.894], [4.187, 0.811, 6.133], [7.568, 8.087, 6.235], [6.368, 3.982, 8.312], [7.666, 4.291, 6.036], [2.69, 0.835, 15.791], [9.73, 7.758, 7.716], [3.752, 2.464, 11.225], [4.166, 2.169, 8.328], [10.076, 7.903, 17.123], [9.373, 4.705, 7.97], [7.197, 4.398, 14.083], [3.059, 2.274, 15.034], [4.47, 2.636, 14.303], [4.89, 8.663, 6.588], [4.584, 4.24, 14.584], [6.52, 9.18, 12.365], [5.338, 6.012, 9.953], [7.923, 6.835, 11.254], [4.288, 2.458, 12.717], [3.679, 10.112, 8.427], [10.27, 10.38, 7.444], [6.934, 9.501, 9.276], [9.988, 9.17, 8.458], [6.169, 7.696, 7.044], [6.127, 0.39, 8.609], [6.304, 6.297, 11.337], [1.01, 9.304, 10.742], [9.416, 6.224, 5.687], [9.2, 7.764, 6.181], [10.086, 2.871, 10.29], [2.144, 2.612, 11.141], [5.836, 9.941, 13.596], [10.123, 8.523, 11.218], [-0.122, 6.551, 14.623], [8.571, 9.499, 9.135], [10.389, 3.931, 8.983], [5.406, 5.486, 12.465], [6.639, 9.807, 10.838], [7.039, 4.595, 10.826], [2.377, 10.209, 14.697], [5.703, 1.831, 14.9], [9.216, 4.729, 6.34], [3.746, 9.859, 6.807], [6.428, 7.874, 8.668], [5.076, 3.48, 6.178], [2.205, 9.547, 6.266], [0.645, 10.102, 6.11], [0.906, 2.618, 6.441], [0.977, 9.071, 9.078], [0.717, 1.18, 5.639], [4.518, 3.621, 10.366], [3.995, 2.358, 6.707], [5.842, 6.102, 6.746], [2.51, 2.918, 6.315], [4.596, 0.791, 9.09], [4.24, 1.019, 10.624], [0.59, 2.769, 8.061], [10.373, 3.712, 5.764], [10.073, 5.011, 14.978], [10.183, 8.895, 5.415], [5.737, 7.802, 11.944], [1.444, 6.831, 14.456], [2.268, 8.575, 11.351], [9.398, 5.704, 22.477], [10.353, 9.479, 17.365], [7.619, 5.845, 18.955], [4.317, 7.13, 20.657], [0.649, 1.569, 22.77], [5.898, 9.478, 23.867], [2.394, 4.231, 23.87], [5.898, 10.951, 22.478], [2.446, 7.113, 18.981], [9.417, 3.153, 20.118], [5.898, 2.979, 22.285], [0.642, 1.783, 20.504], [5.819, 9.981, 18.648], [4.146, 2.934, 24.242], [0.648, 2.939, 24.243], [4.176, 1.83, 20.609], [5.894, 3.282, 20.194], [9.398, 4.233, 23.87], [2.399, 10.954, 22.484], [9.375, 8.488, 20.262], [5.895, 4.23, 23.869], [7.828, 9.693, 20.027], [0.648, 8.187, 24.243], [9.401, 9.482, 23.872], [4.125, 11.107, 18.897], [2.398, 2.982, 22.284], [5.91, 7.277, 18.628], [4.148, 1.568, 22.769], [4.146, 6.816, 22.763], [7.443, 11.236, 18.711], [5.901, 8.228, 22.28], [5.905, 4.734, 18.766], [7.644, 2.935, 24.241], [0.798, 11.129, 18.555], [9.118, 7.489, 18.448], [2.391, 3.208, 20.175], [7.649, 8.185, 24.236], [0.647, 6.821, 22.767], [5.888, 8.573, 20.16], [0.644, 5.382, 24.296], [7.716, 4.332, 20.402], [9.424, 4.712, 18.59], [0.482, 9.641, 20.075], [4.146, 5.376, 24.291], [0.758, 5.806, 19.054], [0.492, 7.086, 20.623], [9.404, 2.984, 22.286], [2.399, 9.48, 23.87], [9.599, 7.736, 15.542], [4.09, 4.361, 20.435], [9.355, 1.711, 18.505], [7.628, 1.825, 20.552], [7.646, 5.377, 24.292], [7.662, 7.133, 20.619], [9.4, 10.954, 22.483], [4.132, 9.657, 20.432], [0.64, 6.686, 17.208], [5.897, 5.701, 22.478], [2.37, 8.626, 20.183], [0.636, 4.299, 20.452], [4.149, 8.183, 24.236], [2.397, 8.231, 22.283], [9.408, 8.233, 22.284], [2.465, 1.928, 18.65], [7.647, 6.816, 22.765], [2.468, 9.915, 18.593], [2.395, 5.704, 22.481], [7.648, 1.566, 22.77], [4.15, 10.624, 24.294], [7.646, 10.626, 24.295], [0.65, 10.63, 24.3], [4.143, 5.873, 19.016], [2.364, 4.648, 18.573], [8.095, 8.932, 12.824], [7.335, 5.98, 16.904], [5.885, 2.019, 18.586], [2.218, 4.757, 15.906], [9.098, 4.268, 12.409], [5.712, 6.59, 14.734], [-0.198, 10.4, 14.644], [5.88, 10.552, 15.651], [8.202, 3.624, 16.22], [4.084, 11.016, 16.647], [3.536, 8.176, 13.751], [5.816, 7.001, 16.565], [7.374, 11.002, 16.565], [5.63, 8.807, 16.093], [4.252, 6.162, 16.956], [-0.012, 2.061, 12.759], [2.662, 6.592, 9.724]]}, "run_times": ["melt and quench of 2 cells with the learned potential PET-MAD, 64 runs (162 atoms): 2,388 to 5,431 s each on 4 vCPUs (AMD EPYC, Intel Xeon).", "r²SCAN relaxation, 127 runs (162 atoms): 102 to 823 s each on 16 vCPUs (AMD EPYC, Intel Xeon).", "HSE06 single point, 4 runs (162 atoms): 502 to 1,070 s each on 16 vCPUs (AMD EPYC, Intel Xeon)."]}